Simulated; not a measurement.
{"formula": "VPt8", "space_group": "I4/mmm", "property": "core-level shift in X-ray photoemission", "of": {"line": "V 2p", "reference": "vanadium, in space group 229"}, "method": {"name": "r²SCAN without spin–orbit coupling, with a core electron lifted to the Fermi level on one atom in a supercell of 27 atoms, and the valence electrons relaxed (ΔSCF). Our own script subtracts the reference crystal's result", "program": "VASP 6.6.1", "known_error": "Our only tests on magnets were ten lines of Fe, Co, Ni, NiO, Co₃Sn₂S₂, CuBi₂O₄ and VN (to which r²SCAN gives moments), of which divalent Cu's lay 1.5 eV below the measured one, and the others from 0.7 below to 0.4 above, while in ionic oxides without moments most lines were about 1 eV too high."}, "notes": ["A positive shift is a higher binding energy than the reference's. The initial-state part is from the level's depth in the ground state, and the screening part is positive where the hole is screened less well than in the reference. Satellites, vibrations and surfaces are left out.", "The level's depth is from the crystal's own cell, and the screening part from two runs of the supercell with the same settings, with the hole and without. There the hole's atom is a species of its own, and the others may have softer PAW files.", "The reference was calculated at its measured structure."], "caution": "Some of these results are doubtful; see the notes after them.", "values": {"binding_energy_shift_eV": null, "counted_from": "the Fermi level", "reference_counted_from": "the Fermi level"}, "structure": {"cell": {"a": 8.335, "c": 3.881}, "sites": [["V", "2a", 0, 0, 0], ["Pt", "8h", 0.3393, 0.3393, 0], ["Pt", "8i", 0.3283, 0, 0]], "relaxed_in": "r²SCAN", "starting_structure": "a calculated one from the Materials Project"}, "ground_state": {"method": "r²SCAN", "program": "our DFT code", "energy_above_hull_meV_per_atom": 0, "magnetic_order": "ferromagnetic", "kind_of_order_is_decided_in_this_method": false}, "notes_on_the_results": {"notes": ["With the hole, its atom's moment went from 0.2 to 3.1 μB, which is more than an electron that screens it could do. The electrons have probably ended in another spin state, so these numbers aren't counted as this crystal's values.", "These are the figures that aren't counted. V: 512.50 eV, which is 0.40 higher than in vanadium: +1.91 from the level's depth in the ground state, and −1.52 from the screening of the hole.", "The spins were started in the crystal's ferromagnetic order. The reference, vanadium, is calculated with no moments allowed, so any shift includes what the moments themselves do. The calculated moment on V, if it is real, would split the line into a multiplet. That is left out, since the level is averaged over both spins, so a spectrum's tallest peak may lie elsewhere. With the hole, the moments of other atoms changed markedly, which they may have no time to do in photoemission, so the energy may be too low.", "The remaining notes are on the crystal's structure and ground state.", "The magnetic order is undecided, since the lowest states are too close to rank with confidence. DFT often gives a metal weak moments that the real one lacks, so this one's may not be real."]}, "run_times": {"this_property": ["VASP, r²SCAN ground state with its core levels, 2 runs: 14 s (1 atom, 25×25×25 k-mesh) and 5.3 min (9 atoms, 648 k-points, spin-polarised) on 16 vCPUs (AMD EPYC).", "VASP, r²SCAN ΔSCF core-level binding energy from a ground state and a core-hole run, 2 runs (27 atoms): 2.9 min (4×4×4 k-mesh) and 54 min (75 k-points, spin-polarised) on 16 vCPUs (AMD EPYC).", "Together these used 17 vCPU-hours.", "Its runs, timed or not, include those on its reference."]}}